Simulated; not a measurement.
{"formula": "Zr3Si", "space_group": "Pnma", "property": "electric field gradients and quadrupole couplings", "method": {"name": "r²SCAN", "program": "dft", "known_error": "In our tests on 74 crystals, 83 quadrupole couplings of various elements lay typically 10% from the measured ones, and within 25% four times in five, though small ones can be far off."}, "notes": ["The gradients are for atoms at rest. Vzz is the tensor's principal value of largest size. A coupling is the size of eQVzz/h, for the isotope's tabulated quadrupole moment Q (Stone, IAEA, INDC(NDS)-0833, 2021). A site's number counts its element's sites in the structure's order."], "caution": "Some of these results are doubtful; see the notes after them.", "structure": {"cell": {"a": 6.999, "b": 8.517, "c": 5.612}, "sites": [["Zr", "4c", 0.0246, 0.25, 0.1193], ["Zr", "8d", 0.1856, 0.0426, 0.6383], ["Si", "4c", 0.3872, 0.25, 0.9145]], "relaxed_in": "r²SCAN", "starting_structure": "a calculated one from the Alexandria database"}, "values": {"sites": {"Zr1": {"Vzz_1e21_V_per_m2": -6.21, "asymmetry": 0.82, "Vzz_axis": "at 19° to its shortest bond (to Si)", "isotope": "91Zr", "quadrupole_coupling_size_MHz": 26.4, "highest_NQR_line_MHz": 7.2}, "Zr2": {"Vzz_1e21_V_per_m2": 8.17, "asymmetry": 0.33, "Vzz_axis": "at 88° to its shortest bond (to Si)", "isotope": "91Zr", "quadrupole_coupling_size_MHz": 34.8, "highest_NQR_line_MHz": 10.2}, "Si": {"Vzz_1e21_V_per_m2": 1.25, "asymmetry": 0.19}}}, "ground_state": {"method": "r²SCAN", "program": "dft", "energy_above_hull_meV_per_atom": 69, "magnetic_order": "none"}, "notes_on_the_results": {"notes": ["At Si, a coarser mesh of k-points may change the gradient by up to a quarter, or by 0.04 × 10²¹ V/m² where it is small.", "Where the asymmetry is near 1, Vzz's sign and axis say little.", "The remaining notes are on the crystal's structure and ground state.", "Another structure of this formula, one from the Materials Project in space group P4_2/n, lies 45 meV per atom below the crystal."]}, "run_times": {"this_property": ["r²SCAN single point with electric field gradients, 2 runs (16 atoms): 12 s (280 k-points) and 19 s (588 k-points) on 16 vCPUs (AMD EPYC)."]}}